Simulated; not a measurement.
{"material": "MgAg on Si(001)", "family": "metallic compounds on silicon and germanium", "design": {"semiconductor": "Si", "face": "(001)", "contact": "MgAg"}, "name": "MgAg on Si(001)", "semiconductor": "Si", "semiconductor_face": "(001)", "contact": "MgAg", "contact_structure": "relaxed from COD 1509456", "contact_space_group": "Pm-3m", "spin": "none, so any magnetic order is left out", "terminating_element": null, "segregated_element": null, "method": "Periodic cells of alternating semiconductor and contact, each with two interfaces and its own orientation of the contact, which takes the strain. The learned potential PET-MAD chose each cell's endings and arrangement. Our DFT code then relaxed all but the semiconductor's middle in r²SCAN (PAW, 480 eV). A barrier joins r²SCAN's Fermi level to the bulk's HSE06 band edges through the electrostatic potential in that middle, with spin–orbit coupling in the valence edge. It and the interface energy are means of the cell's two interfaces. The interface energy is against the bulk semiconductor and the strained contact, whose strain energy is the learned potential's, at the chemical potentials given, which are in the middle of any range that is left free, and against the pure element for any added atoms. That with no reservoir has each cell at the potentials that favour it least, of those that the two crystals allow. A relaxation has settled once its forces are under 0.12 eV/Å and the next step promises under 0.03 eV, or once they are under 0.35 eV/Å and two steps have gained under 0.03 eV.", "check_against_measurements": {"summary": "This method failed its comparison with measurements on such contacts. Against published barriers of 12 compound contacts on Si and Ge, half of them sputtered nitrides and most with one reading, it was 0.30 eV off (root mean square). The difference between two contacts was 0.36 eV off, which is worse than the 0.26 eV of predicting none, and had the right sign in only 7 of 18 pairs that differ by 0.2 eV or more. Three of the nitrides, including the worst miss, had an amorphous layer at the interface, which the calculation lacks, but it fails without them too. SiGe and interface energies are unchecked. So these values are this method's, and aren't known to be a real contact's.", "properties": {}}, "notes": ["every interface is clean and at 0 K; the search lets the outer 3 to 4 Å of each crystal mix, which for a reactive metal can take up most or all of the contact, as that may be only 11 Å thick", "the search is short and can miss the lowest arrangement, and the barriers have no image lowering or band bending", "the k-mesh is shifted to leave out the zone's centre, so states at a band's very edge aren't sampled; a negative barrier means that the Fermi level lies in the band, and its size is rough", "VASP supplied the band edges' small steps from the k-mesh to the true extrema, and the spin–orbit shift"], "caution": "Some of these results are doubtful; see the notes after them.", "electron_barrier_eV": 0.39, "hole_barrier_eV": 0.73, "hse06_band_gap_eV": 1.12, "interface_energy_J_per_m2": 0.92, "interface_energy_with_no_reservoir_J_per_m2": 1.02, "values_are": "means over the cells", "cells_without_a_result": 0, "barrier_standard_error_eV": 0.08, "barrier_standard_error_is": "from the difference between a cell's two interfaces", "chemical_potentials_against_the_elements_eV": {"Si": 0.0, "Mg": -0.21, "Ag": -0.21}, "cells": [{"contact_face": "(110)", "contact_strains_percent": [0.9, -4.9], "area_angstrom2": 88.8, "formula": "Ag34Mg36Si108", "electron_barrier_eV": 0.56, "hole_barrier_eV": 0.56, "interface_energy_J_per_m2": 0.78, "k_mesh": [4, 2, 1], "largest_force_eV_per_angstrom": 0.036, "relaxation_settled": true, "thickest_mixed_layer_angstrom": 0.0, "contact_atoms": 70, "contact_atoms_over_3.6_angstrom_from_the_semiconductors": 48, "structure_from_the_learned_potential": {"lattice_angstrom": [[7.693, 0.0, 0.0], [0.0, 11.539, 0.0], [2.556, -0.022, 39.129]], "species": ["Ag", "Ag", "Ag", "Mg", "Mg", "Mg", "Mg", "Ag", "Ag", "Mg", "Mg", "Ag", "Mg", "Mg", "Ag", "Ag", "Ag", "Mg", "Mg", "Mg", "Mg", "Ag", "Ag", "Si", "Si", "Si", "Si", "Si", "Si", "Si", "Si", "Si", "Si", "Si", "Si", "Si", "Si", "Si", "Si", "Si", "Si", "Si", "Si", "Si", "Si", "Si", "Si", "Si", "Si", "Si", "Si", "Si", "Si", "Si", "Si", "Si", "Si", "Si", "Si", "Si", "Si", "Si", "Si", "Si", "Si", "Si", "Si", "Si", "Si", "Si", "Si", "Si", "Si", "Si", "Si", "Si", "Si", "Si", "Si", "Si", "Si", "Si", "Si", "Si", "Si", "Si", "Si", "Si", "Si", "Si", "Si", "Si", "Si", "Si", "Si", "Si", "Si", "Si", "Si", "Si", "Si", "Si", "Si", "Si", "Si", "Si", "Si", "Si", "Si", "Si", "Si", "Si", "Si", "Si", "Si", "Si", "Si", "Si", "Si", "Si", "Si", "Si", "Si", "Si", "Si", "Si", "Si", "Si", "Si", "Si", "Si", "Ag", "Ag", "Mg", "Mg", "Mg", "Mg", "Ag", "Ag", "Ag", "Mg", "Mg", "Ag", "Mg", "Ag", "Mg", "Ag", "Mg", "Mg", "Mg", "Mg", "Ag", "Ag", "Ag", "Mg", "Ag", "Mg", "Ag", "Mg", "Ag", "Mg", "Ag", "Mg", "Ag", "Mg", "Ag", "Mg", "Ag", "Mg", "Ag", "Mg", "Ag", "Mg", "Ag", "Mg", "Ag", "Mg", "Ag"], "cartesian_positions_angstrom": [[1.926, 7.693, -16.132], [4.508, 0.045, -16.108], [7.047, 3.794, -16.11], [4.484, 2.893, -16.031], [7.066, 0.953, -16.029], [7.078, 6.683, -16.011], [4.474, 8.699, -16.001], [4.456, 5.818, -15.998], [7.092, 9.572, -16.005], [1.872, 4.833, -15.958], [1.987, 10.551, -15.948], [1.927, 1.925, -15.824], [5.721, 4.698, -13.825], [5.831, 10.681, -13.82], [5.775, 7.69, -13.769], [3.08, 3.908, -13.687], [0.777, 11.482, -13.682], [0.729, 8.633, -13.666], [3.126, 6.75, -13.656], [3.365, 1.09, -13.611], [0.488, 2.758, -13.609], [0.58, 5.664, -13.256], [3.273, 9.719, -13.257], [7.124, 11.542, -11.532], [4.423, 3.856, -11.533], [6.931, 3.894, -11.482], [4.614, 11.503, -11.48], [4.529, 7.724, -11.472], [7.02, 7.674, -11.474], [7.563, 1.946, -10.249], [3.983, 1.915, -10.246], [7.602, 9.624, -10.227], [3.945, 5.775, -10.226], [3.99, 9.627, -10.187], [7.56, 5.772, -10.189], [1.926, 1.924, -9.017], [1.936, 9.616, -8.982], [1.918, 5.779, -8.978], [5.774, 1.93, -8.727], [5.807, 9.621, -8.707], [5.741, 5.779, -8.708], [1.925, 3.843, -7.585], [1.926, 11.546, -7.582], [1.925, 7.699, -7.564], [5.762, 3.849, -7.4], [5.781, 0.01, -7.4], [5.772, 7.699, -7.391], [3.817, 0.003, -6.128], [3.808, 3.844, -6.124], [3.816, 7.694, -6.119], [0.042, 0.004, -6.123], [0.034, 3.845, -6.129], [0.034, 7.692, -6.119], [3.846, 1.923, -4.76], [3.846, 5.77, -4.76], [3.846, 9.616, -4.76], [0.0, 1.923, -4.76], [0.0, 5.77, -4.76], [0.0, 9.616, -4.76], [5.77, 9.616, -3.4], [5.77, 1.923, -3.4], [5.77, 5.77, -3.4], [1.923, 9.616, -3.4], [1.923, 1.923, -3.4], [1.923, 5.77, -3.4], [5.77, 11.539, -2.04], [5.77, 3.846, -2.04], [5.77, 7.693, -2.04], [1.923, 11.539, -2.04], [1.923, 3.846, -2.04], [1.923, 7.693, -2.04], [0.0, 7.693, -0.68], [0.0, 0.0, -0.68], [0.0, 3.846, -0.68], [3.846, 7.693, -0.68], [3.846, 0.0, -0.68], [3.846, 3.846, -0.68], [0.0, 9.616, 0.68], [0.0, 1.923, 0.68], [0.0, 5.77, 0.68], [3.846, 9.616, 0.68], [3.846, 1.923, 0.68], [3.846, 5.77, 0.68], [1.923, 5.77, 2.04], [1.923, 9.616, 2.04], [1.923, 1.923, 2.04], [5.77, 5.77, 2.04], [5.77, 9.616, 2.04], [5.77, 1.923, 2.04], [1.923, 7.693, 3.4], [1.923, 11.539, 3.4], [1.923, 3.846, 3.4], [5.77, 7.693, 3.4], [5.77, 11.539, 3.4], [5.77, 3.846, 3.4], [3.846, 3.846, 4.76], [3.846, 7.693, 4.76], [3.846, 0.0, 4.76], [0.0, 3.846, 4.76], [0.0, 7.693, 4.76], [0.0, 0.0, 4.76], [3.877, 5.767, 6.129], [3.879, 9.615, 6.118], [3.886, 1.926, 6.123], [7.651, 5.766, 6.124], [7.657, 9.617, 6.118], [7.659, 1.925, 6.128], [1.922, 9.614, 7.388], [1.931, 1.923, 7.397], [1.912, 5.763, 7.399], [5.767, 9.613, 7.564], [5.767, 5.76, 7.586], [5.768, 1.922, 7.584], [1.955, 11.533, 8.705], [1.886, 7.693, 8.706], [1.92, 3.842, 8.724], [5.774, 11.528, 8.982], [5.756, 7.695, 8.979], [5.765, 3.839, 9.017], [0.135, -0.002, 10.183], [3.703, 7.679, 10.185], [0.088, 7.683, 10.223], [3.748, -0.006, 10.227], [0.129, 3.823, 10.243], [3.709, 3.853, 10.246], [0.67, 9.633, 11.466], [3.16, 9.581, 11.468], [0.755, 1.873, 11.476], [3.076, 5.801, 11.476], [0.566, 5.763, 11.525], [3.265, 1.912, 11.532], [7.112, 0.077, 13.269], [4.417, 7.568, 13.257], [7.201, 2.988, 13.61], [4.326, 4.661, 13.602], [4.565, 10.536, 13.658], [6.963, 8.649, 13.654], [6.918, 5.804, 13.68], [4.613, 1.845, 13.683], [1.914, 9.596, 13.763], [1.862, 6.604, 13.819], [1.973, 1.042, 13.816], [5.763, 3.825, 15.815], [5.82, 0.914, 15.957], [0.597, 7.719, 15.996], [5.71, 6.732, 15.947], [3.235, 11.469, 15.993], [0.616, 10.6, 16.007], [3.221, 8.582, 15.996], [3.21, 2.851, 16.026], [0.629, 4.791, 16.029], [0.647, 1.947, 16.108], [3.189, 5.696, 16.101], [5.764, 9.593, 16.123], [4.484, 10.539, 18.403], [7.04, 11.559, 18.361], [4.502, 4.744, 18.364], [7.029, 5.78, 18.369], [1.933, 0.917, 18.399], [4.491, 1.865, 18.379], [7.047, 8.643, 18.416], [1.919, 9.583, 18.343], [1.906, 6.708, 18.401], [4.482, 7.629, 18.339], [7.019, 2.901, 18.374], [1.918, 3.812, 18.38], [3.2, 8.614, 20.708], [5.763, 9.63, 20.784], [3.228, 2.815, 20.752], [5.752, 3.854, 20.746], [0.649, 10.546, 20.721], [3.214, 11.476, 20.757], [5.764, 6.717, 20.722], [0.633, 7.674, 20.778], [0.622, 4.799, 20.729], [3.204, 5.702, 20.76], [5.746, 0.973, 20.762], [0.634, 1.907, 20.742]]}, "structure_relaxed_in_r2scan": {"lattice_angstrom": [[7.693, 0.0, 0.0], [0.0, 11.539, 0.0], [2.524, -0.046, 39.176]], "species": ["Ag", "Ag", "Ag", "Mg", "Mg", "Mg", "Mg", "Ag", "Ag", "Mg", "Mg", "Ag", "Mg", "Mg", "Ag", "Ag", "Ag", "Mg", "Mg", "Mg", "Mg", "Ag", "Ag", "Si", "Si", "Si", "Si", "Si", "Si", "Si", "Si", "Si", "Si", "Si", "Si", "Si", "Si", "Si", "Si", "Si", "Si", "Si", "Si", "Si", "Si", "Si", "Si", "Si", "Si", "Si", "Si", "Si", "Si", "Si", "Si", "Si", "Si", "Si", "Si", "Si", "Si", "Si", "Si", "Si", "Si", "Si", "Si", "Si", "Si", "Si", "Si", "Si", "Si", "Si", "Si", "Si", "Si", "Si", "Si", "Si", "Si", "Si", "Si", "Si", "Si", "Si", "Si", "Si", "Si", "Si", "Si", "Si", "Si", "Si", "Si", "Si", "Si", "Si", "Si", "Si", "Si", "Si", "Si", "Si", "Si", "Si", "Si", "Si", "Si", "Si", "Si", "Si", "Si", "Si", "Si", "Si", "Si", "Si", "Si", "Si", "Si", "Si", "Si", "Si", "Si", "Si", "Si", "Si", "Si", "Si", "Si", "Ag", "Ag", "Mg", "Mg", "Mg", "Mg", "Ag", "Ag", "Ag", "Mg", "Mg", "Ag", "Mg", "Ag", "Mg", "Ag", "Mg", "Mg", "Mg", "Mg", "Ag", "Ag", "Ag", "Mg", "Ag", "Mg", "Ag", "Mg", "Ag", "Mg", "Ag", "Mg", "Ag", "Mg", "Ag", "Mg", "Ag", "Mg", "Ag", "Mg", "Ag", "Mg", "Ag", "Mg", "Ag", "Mg", "Ag"], "cartesian_positions_angstrom": [[1.927, 7.704, -16.138], [4.521, 0.046, -16.157], [7.051, 3.805, -16.146], [4.506, 2.875, -16.029], [7.061, 0.976, -16.034], [7.083, 6.695, -16.011], [4.482, 8.697, -16.004], [4.468, 5.824, -16.061], [7.096, 9.567, -16.069], [1.875, 4.845, -15.93], [1.994, 10.559, -15.917], [1.935, 1.928, -15.866], [5.714, 4.708, -13.841], [5.834, 10.684, -13.844], [5.772, 7.692, -13.759], [3.095, 3.882, -13.682], [0.758, 11.505, -13.674], [0.705, 8.644, -13.668], [3.15, 6.738, -13.677], [3.378, 1.067, -13.649], [0.485, 2.777, -13.639], [0.594, 5.677, -13.328], [3.272, 9.695, -13.302], [7.098, 11.53, -11.508], [4.432, 3.853, -11.512], [6.92, 3.9, -11.491], [4.612, 11.489, -11.485], [4.531, 7.706, -11.454], [7.006, 7.688, -11.457], [7.555, 1.943, -10.253], [3.979, 1.905, -10.249], [7.588, 9.623, -10.2], [3.944, 5.764, -10.208], [3.987, 9.618, -10.183], [7.549, 5.773, -10.191], [1.921, 1.925, -9.015], [1.932, 9.615, -8.969], [1.91, 5.773, -8.971], [5.768, 1.926, -8.732], [5.794, 9.616, -8.694], [5.741, 5.773, -8.701], [1.924, 3.839, -7.586], [1.919, 11.549, -7.585], [1.922, 7.694, -7.567], [5.762, 3.842, -7.4], [5.777, 0.009, -7.398], [5.769, 7.693, -7.384], [3.81, 0.005, -6.129], [3.806, 3.843, -6.122], [3.808, 7.693, -6.117], [0.04, 0.004, -6.121], [0.035, 3.843, -6.128], [0.036, 7.692, -6.116], [3.846, 1.923, -4.76], [3.846, 5.77, -4.76], [3.846, 9.616, -4.76], [0.0, 1.923, -4.76], [0.0, 5.77, -4.76], [0.0, 9.616, -4.76], [5.77, 9.616, -3.4], [5.77, 1.923, -3.4], [5.77, 5.77, -3.4], [1.923, 9.616, -3.4], [1.923, 1.923, -3.4], [1.923, 5.77, -3.4], [5.77, 11.539, -2.04], [5.77, 3.846, -2.04], [5.77, 7.693, -2.04], [1.923, 11.539, -2.04], [1.923, 3.846, -2.04], [1.923, 7.693, -2.04], [0.0, 7.693, -0.68], [0.0, 0.0, -0.68], [0.0, 3.846, -0.68], [3.846, 7.693, -0.68], [3.846, 0.0, -0.68], [3.846, 3.846, -0.68], [0.0, 9.616, 0.68], [0.0, 1.923, 0.68], [0.0, 5.77, 0.68], [3.846, 9.616, 0.68], [3.846, 1.923, 0.68], [3.846, 5.77, 0.68], [1.923, 5.77, 2.04], [1.923, 9.616, 2.04], [1.923, 1.923, 2.04], [5.77, 5.77, 2.04], [5.77, 9.616, 2.04], [5.77, 1.923, 2.04], [1.923, 7.693, 3.4], [1.923, 11.539, 3.4], [1.923, 3.846, 3.4], [5.77, 7.693, 3.4], [5.77, 11.539, 3.4], [5.77, 3.846, 3.4], [3.846, 3.846, 4.76], [3.846, 7.693, 4.76], [3.846, 0.0, 4.76], [0.0, 3.846, 4.76], [0.0, 7.693, 4.76], [0.0, 0.0, 4.76], [3.882, 5.765, 6.127], [3.884, 9.616, 6.114], [3.888, 1.926, 6.12], [7.654, 5.766, 6.12], [7.657, 9.617, 6.114], [7.658, 1.927, 6.127], [1.924, 9.616, 7.381], [1.932, 1.927, 7.397], [1.916, 5.761, 7.396], [5.771, 9.616, 7.562], [5.773, 5.761, 7.582], [5.768, 1.929, 7.583], [1.952, 11.535, 8.696], [1.899, 7.694, 8.69], [1.924, 3.844, 8.727], [5.784, 11.534, 8.967], [5.761, 7.696, 8.963], [5.773, 3.846, 9.009], [0.144, -0.003, 10.185], [3.707, 7.691, 10.176], [0.104, 7.685, 10.194], [3.75, 0.005, 10.201], [0.137, 3.826, 10.248], [3.714, 3.864, 10.242], [0.687, 9.62, 11.45], [3.162, 9.602, 11.446], [0.775, 1.869, 11.484], [3.082, 5.819, 11.476], [0.596, 5.778, 11.499], [3.261, 1.916, 11.504], [7.102, 0.067, 13.323], [4.424, 7.593, 13.3], [7.212, 2.971, 13.636], [4.32, 4.682, 13.63], [4.548, 10.553, 13.666], [6.992, 8.643, 13.654], [6.938, 5.784, 13.664], [4.601, 1.871, 13.67], [1.925, 9.598, 13.748], [1.862, 6.607, 13.835], [1.982, 1.042, 13.827], [5.762, 3.825, 15.854], [5.824, 0.907, 15.914], [0.603, 7.726, 16.055], [5.706, 6.731, 15.906], [3.23, 11.468, 16.047], [0.617, 10.596, 15.998], [3.218, 8.594, 15.989], [3.192, 2.877, 16.013], [0.638, 4.776, 16.02], [0.649, 1.945, 16.133], [3.18, 5.704, 16.139], [5.773, 9.585, 16.12], [4.478, 10.529, 18.417], [7.028, 11.572, 18.378], [4.498, 4.746, 18.377], [7.02, 5.795, 18.332], [1.936, 0.908, 18.427], [4.501, 1.866, 18.329], [7.044, 8.652, 18.447], [1.916, 9.573, 18.322], [1.901, 6.709, 18.436], [4.489, 7.624, 18.326], [7.022, 2.917, 18.39], [1.923, 3.81, 18.437], [3.191, 8.605, 20.71], [5.746, 9.633, 20.832], [3.214, 2.8, 20.768], [5.736, 3.852, 20.824], [0.642, 10.545, 20.72], [3.216, 11.46, 20.827], [5.758, 6.728, 20.74], [0.627, 7.682, 20.834], [0.608, 4.807, 20.732], [3.208, 5.685, 20.778], [5.738, 0.97, 20.779], [0.619, 1.906, 20.72]]}}, {"contact_face": "(111)", "contact_strains_percent": [-1.2, -4.9], "area_angstrom2": 88.8, "formula": "Ag30Mg37Si94", "electron_barrier_eV": 0.35, "hole_barrier_eV": 0.77, "interface_energy_J_per_m2": 0.92, "k_mesh": [4, 2, 1], "largest_force_eV_per_angstrom": 0.038, "relaxation_settled": true, "thickest_mixed_layer_angstrom": 0.8, "contact_atoms": 67, "contact_atoms_over_3.6_angstrom_from_the_semiconductors": 42, "structure_from_the_learned_potential": {"lattice_angstrom": [[-7.693, 0.0, 0.0], [-3.846, -11.539, 0.0], [3.303, 3.23, 34.715]], "species": ["Ag", "Ag", "Ag", "Ag", "Ag", "Mg", "Mg", "Mg", "Mg", "Mg", "Ag", "Ag", "Ag", "Ag", "Ag", "Mg", "Mg", "Mg", "Mg", "Mg", "Si", "Si", "Si", "Si", "Si", "Si", "Si", "Si", "Si", "Si", "Si", "Si", "Si", "Si", "Si", "Si", "Si", "Si", "Si", "Si", "Si", "Si", "Si", "Si", "Si", "Si", "Si", "Si", "Si", "Si", "Si", "Si", "Si", "Si", "Si", "Si", "Si", "Si", "Si", "Si", "Si", "Si", "Si", "Si", "Si", "Si", "Si", "Si", "Si", "Si", "Si", "Si", "Si", "Si", "Si", "Si", "Si", "Si", "Si", "Si", "Si", "Si", "Si", "Si", "Si", "Si", "Si", "Si", "Si", "Si", "Si", "Si", "Si", "Si", "Si", "Si", "Si", "Si", "Si", "Si", "Si", "Si", "Si", "Si", "Si", "Si", "Si", "Si", "Si", "Si", "Mg", "Si", "Si", "Si", "Si", "Mg", "Mg", "Mg", "Mg", "Mg", "Mg", "Ag", "Ag", "Ag", "Ag", "Ag", "Mg", "Mg", "Mg", "Mg", "Mg", "Ag", "Ag", "Ag", "Ag", "Ag", "Mg", "Mg", "Mg", "Mg", "Mg", "Ag", "Ag", "Ag", "Ag", "Ag", "Mg", "Mg", "Mg", "Mg", "Mg", "Ag", "Ag", "Ag", "Ag", "Ag", "Mg", "Mg", "Mg", "Mg", "Mg"], "cartesian_positions_angstrom": [[-9.394, -7.694, -14.509], [-5.562, -5.331, -14.375], [-5.559, -10.037, -14.337], [-1.707, -3.091, -14.312], [-5.543, -0.738, -14.356], [-6.795, -7.684, -13.633], [-2.988, -5.43, -13.524], [-10.674, -9.954, -13.499], [-2.973, -0.774, -13.422], [-6.815, -3.056, -13.426], [-8.028, -9.89, -12.636], [-4.188, -3.038, -12.642], [-0.34, -0.8, -12.621], [-8.029, -5.484, -12.63], [-4.332, -7.689, -12.489], [-9.449, -7.686, -11.754], [-5.531, -5.102, -11.537], [-5.538, -10.274, -11.524], [-1.734, -3.517, -11.412], [-5.564, -0.346, -11.433], [-7.677, -1.848, -10.348], [-3.835, -2.018, -10.346], [-7.674, -8.988, -10.194], [-7.673, -6.388, -10.191], [-3.804, -8.892, -10.068], [-3.804, -6.484, -10.064], [-1.912, -1.864, -8.948], [-5.758, -1.977, -8.945], [-9.564, -5.846, -8.835], [-9.565, -9.532, -8.84], [-5.768, -9.502, -8.807], [-5.768, -5.877, -8.804], [-1.911, -3.821, -7.564], [-5.759, -0.018, -7.568], [-5.779, -3.871, -7.532], [-5.78, -11.51, -7.534], [-9.599, -7.69, -7.379], [-5.783, -7.69, -7.347], [-7.702, -7.692, -6.047], [-7.699, -3.855, -6.15], [-3.835, -7.693, -6.069], [-3.839, -3.853, -6.164], [-3.855, 0.01, -6.152], [0.008, 0.007, -6.166], [-7.693, -5.77, -4.76], [-7.693, -1.923, -4.76], [-3.846, -5.77, -4.76], [-3.846, -1.923, -4.76], [-7.693, -9.616, -4.76], [-3.846, -9.616, -4.76], [-5.77, -9.616, -3.4], [-5.77, -5.77, -3.4], [-9.616, -9.616, -3.4], [-1.923, -5.77, -3.4], [-1.923, -1.923, -3.4], [-5.77, -1.923, -3.4], [-5.77, -7.693, -2.04], [-5.77, -3.846, -2.04], [-9.616, -7.693, -2.04], [-1.923, -3.846, -2.04], [-1.923, 0.0, -2.04], [-5.77, 0.0, -2.04], [0.0, 0.0, -0.68], [-3.846, -7.693, -0.68], [-3.846, 0.0, -0.68], [-7.693, -7.693, -0.68], [-7.693, -3.846, -0.68], [-3.846, -3.846, -0.68], [-3.846, -9.616, 0.68], [-3.846, -5.77, 0.68], [-7.693, -9.616, 0.68], [-7.693, -5.77, 0.68], [-7.693, -1.923, 0.68], [-3.846, -1.923, 0.68], [-5.77, -1.923, 2.04], [-9.616, -9.616, 2.04], [-1.923, -1.923, 2.04], [-5.77, -9.616, 2.04], [-5.77, -5.77, 2.04], [-1.923, -5.77, 2.04], [-5.77, 0.0, 3.4], [-9.616, -7.693, 3.4], [-1.923, 0.0, 3.4], [-5.77, -7.693, 3.4], [-5.77, -3.846, 3.4], [-1.923, -3.846, 3.4], [-3.846, -3.846, 4.76], [-3.846, 0.0, 4.76], [-7.693, -3.846, 4.76], [0.0, 0.0, 4.76], [-3.846, -7.693, 4.76], [-7.693, -7.693, 4.76], [-3.822, -1.947, 6.186], [-7.678, -9.63, 6.146], [-7.698, -1.906, 6.078], [-3.852, -9.614, 6.139], [-3.85, -5.737, 6.129], [-7.719, -5.786, 6.07], [-5.82, -5.749, 7.436], [-5.827, -1.979, 7.483], [-9.615, -9.63, 7.503], [-1.906, -5.702, 7.48], [-5.758, -9.638, 7.531], [-1.836, -1.963, 7.524], [-6.466, -3.892, 8.767], [-5.852, -7.652, 8.825], [-9.683, -7.645, 8.825], [-5.796, -0.061, 8.88], [-1.318, -3.846, 8.895], [-1.76, -0.035, 8.914], [-3.914, -4.844, 9.746], [-3.736, -0.195, 10.173], [-7.746, -7.394, 10.233], [-3.957, -7.632, 10.22], [-7.65, -0.112, 10.559], [-5.368, -2.223, 10.687], [-9.264, -9.673, 10.738], [-2.266, -2.422, 11.181], [-6.31, -9.379, 11.352], [-6.837, -4.697, 11.323], [-2.256, -6.42, 11.734], [-3.735, -9.283, 12.227], [-7.522, -2.05, 12.44], [-3.922, -4.271, 12.484], [-7.74, -11.396, 12.67], [-7.532, -6.868, 12.746], [-4.844, -6.84, 13.296], [-4.999, -11.404, 13.406], [-8.914, -4.343, 13.558], [-8.932, -9.05, 13.666], [-5.073, -2.148, 13.699], [-6.23, -9.078, 14.214], [-6.289, -4.584, 14.248], [-2.443, -2.061, 14.308], [-10.148, -11.379, 14.45], [-2.37, -6.688, 14.563], [-7.529, -11.334, 15.45], [-3.712, -9.062, 15.359], [-7.465, -6.816, 15.495], [-3.718, -4.396, 15.373], [-7.546, -2.184, 15.397], [-8.835, -9.07, 16.488], [-4.862, -6.754, 16.346], [-8.808, -4.473, 16.39], [-4.94, -2.123, 16.491], [-4.919, -11.366, 16.344], [-2.326, -2.125, 17.329], [-10.062, -11.387, 17.396], [-6.187, -9.061, 17.32], [-2.33, -6.752, 17.431], [-6.216, -4.479, 17.281], [-7.457, -11.369, 18.298], [-3.62, -9.069, 18.305], [-7.442, -6.766, 18.351], [-3.631, -4.418, 18.215], [-7.459, -2.186, 18.306], [-8.725, -4.462, 19.294], [-4.847, -2.125, 19.284], [-4.85, -11.367, 19.262], [-8.697, -9.096, 19.31], [-4.831, -6.766, 19.244]]}, "structure_relaxed_in_r2scan": {"lattice_angstrom": [[-7.693, 0.0, 0.0], [-3.846, -11.539, 0.0], [3.34, 3.232, 34.806]], "species": ["Ag", "Ag", "Ag", "Ag", "Ag", "Mg", "Mg", "Mg", "Mg", "Mg", "Ag", "Ag", "Ag", "Ag", "Ag", "Mg", "Mg", "Mg", "Mg", "Mg", "Si", "Si", "Si", "Si", "Si", "Si", "Si", "Si", "Si", "Si", "Si", "Si", "Si", "Si", "Si", "Si", "Si", "Si", "Si", "Si", "Si", "Si", "Si", "Si", "Si", "Si", "Si", "Si", "Si", "Si", "Si", "Si", "Si", "Si", "Si", "Si", "Si", "Si", "Si", "Si", "Si", "Si", "Si", "Si", "Si", "Si", "Si", "Si", "Si", "Si", "Si", "Si", "Si", "Si", "Si", "Si", "Si", "Si", "Si", "Si", "Si", "Si", "Si", "Si", "Si", "Si", "Si", "Si", "Si", "Si", "Si", "Si", "Si", "Si", "Si", "Si", "Si", "Si", "Si", "Si", "Si", "Si", "Si", "Si", "Si", "Si", "Si", "Si", "Si", "Si", "Mg", "Si", "Si", "Si", "Si", "Mg", "Mg", "Mg", "Mg", "Mg", "Mg", "Ag", "Ag", "Ag", "Ag", "Ag", "Mg", "Mg", "Mg", "Mg", "Mg", "Ag", "Ag", "Ag", "Ag", "Ag", "Mg", "Mg", "Mg", "Mg", "Mg", "Ag", "Ag", "Ag", "Ag", "Ag", "Mg", "Mg", "Mg", "Mg", "Mg", "Ag", "Ag", "Ag", "Ag", "Ag", "Mg", "Mg", "Mg", "Mg", "Mg"], "cartesian_positions_angstrom": [[-9.413, -7.69, -14.541], [-5.583, -5.31, -14.422], [-5.576, -10.058, -14.398], [-1.723, -3.084, -14.356], [-5.555, -0.742, -14.393], [-6.78, -7.684, -13.665], [-2.997, -5.433, -13.559], [-10.685, -9.944, -13.539], [-2.987, -0.774, -13.407], [-6.83, -3.062, -13.422], [-8.02, -9.872, -12.662], [-4.184, -3.051, -12.65], [-0.336, -0.786, -12.635], [-8.021, -5.509, -12.64], [-4.348, -7.677, -12.462], [-9.445, -7.69, -11.773], [-5.534, -5.118, -11.545], [-5.534, -10.259, -11.539], [-1.723, -3.546, -11.418], [-5.559, -0.315, -11.44], [-7.663, -1.871, -10.362], [-3.824, -1.985, -10.359], [-7.677, -8.979, -10.171], [-7.673, -6.404, -10.174], [-3.796, -8.877, -10.066], [-3.797, -6.478, -10.056], [-1.899, -1.855, -8.959], [-5.747, -1.992, -8.951], [-9.557, -5.841, -8.822], [-9.562, -9.547, -8.828], [-5.77, -9.5, -8.803], [-5.769, -5.875, -8.795], [-1.912, -3.807, -7.568], [-5.76, -0.039, -7.568], [-5.782, -3.871, -7.522], [-5.78, -11.51, -7.531], [-9.598, -7.694, -7.383], [-5.779, -7.689, -7.346], [-7.702, -7.694, -6.046], [-7.704, -3.855, -6.148], [-3.831, -7.693, -6.067], [-3.836, -3.851, -6.163], [-3.857, 0.01, -6.151], [0.01, 0.005, -6.165], [-7.693, -5.77, -4.76], [-7.693, -1.923, -4.76], [-3.846, -5.77, -4.76], [-3.846, -1.923, -4.76], [-7.693, -9.616, -4.76], [-3.846, -9.616, -4.76], [-5.77, -9.616, -3.4], [-5.77, -5.77, -3.4], [-9.616, -9.616, -3.4], [-1.923, -5.77, -3.4], [-1.923, -1.923, -3.4], [-5.77, -1.923, -3.4], [-5.77, -7.693, -2.04], [-5.77, -3.846, -2.04], [-9.616, -7.693, -2.04], [-1.923, -3.846, -2.04], [-1.923, 0.0, -2.04], [-5.77, 0.0, -2.04], [0.0, 0.0, -0.68], [-3.846, -7.693, -0.68], [-3.846, 0.0, -0.68], [-7.693, -7.693, -0.68], [-7.693, -3.846, -0.68], [-3.846, -3.846, -0.68], [-3.846, -9.616, 0.68], [-3.846, -5.77, 0.68], [-7.693, -9.616, 0.68], [-7.693, -5.77, 0.68], [-7.693, -1.923, 0.68], [-3.846, -1.923, 0.68], [-5.77, -1.923, 2.04], [-9.616, -9.616, 2.04], [-1.923, -1.923, 2.04], [-5.77, -9.616, 2.04], [-5.77, -5.77, 2.04], [-1.923, -5.77, 2.04], [-5.77, 0.0, 3.4], [-9.616, -7.693, 3.4], [-1.923, 0.0, 3.4], [-5.77, -7.693, 3.4], [-5.77, -3.846, 3.4], [-1.923, -3.846, 3.4], [-3.846, -3.846, 4.76], [-3.846, 0.0, 4.76], [-7.693, -3.846, 4.76], [0.0, 0.0, 4.76], [-3.846, -7.693, 4.76], [-7.693, -7.693, 4.76], [-3.834, -1.946, 6.179], [-7.675, -9.634, 6.14], [-7.705, -1.907, 6.073], [-3.848, -9.612, 6.134], [-3.852, -5.736, 6.121], [-7.72, -5.783, 6.059], [-5.83, -5.741, 7.427], [-5.842, -1.965, 7.488], [-9.61, -9.64, 7.494], [-1.903, -5.71, 7.466], [-5.755, -9.637, 7.525], [-1.85, -1.947, 7.506], [-6.53, -3.885, 8.755], [-5.831, -7.644, 8.806], [-9.656, -7.65, 8.802], [-5.823, -0.055, 8.898], [-1.321, -3.844, 8.853], [-1.764, -0.031, 8.917], [-3.94, -4.89, 9.815], [-3.745, -0.215, 10.179], [-7.72, -7.398, 10.216], [-3.923, -7.637, 10.187], [-7.673, -0.095, 10.574], [-5.366, -2.25, 10.713], [-9.239, -9.66, 10.755], [-2.312, -2.474, 11.196], [-6.3, -9.389, 11.352], [-6.861, -4.695, 11.341], [-2.262, -6.454, 11.773], [-3.729, -9.286, 12.221], [-7.558, -2.069, 12.406], [-3.936, -4.293, 12.53], [-7.735, -11.396, 12.694], [-7.519, -6.89, 12.753], [-4.844, -6.86, 13.339], [-4.988, -11.406, 13.392], [-8.914, -4.337, 13.555], [-8.942, -9.05, 13.681], [-5.092, -2.153, 13.689], [-6.229, -9.107, 14.256], [-6.298, -4.6, 14.264], [-2.451, -2.055, 14.315], [-10.144, -11.386, 14.472], [-2.361, -6.667, 14.598], [-7.527, -11.332, 15.48], [-3.707, -9.062, 15.367], [-7.458, -6.824, 15.515], [-3.718, -4.388, 15.405], [-7.551, -2.178, 15.42], [-8.83, -9.067, 16.536], [-4.848, -6.755, 16.385], [-8.802, -4.478, 16.385], [-4.92, -2.122, 16.511], [-4.919, -11.366, 16.359], [-2.307, -2.121, 17.379], [-10.059, -11.389, 17.422], [-6.171, -9.066, 17.35], [-2.313, -6.738, 17.466], [-6.214, -4.481, 17.308], [-7.447, -11.382, 18.354], [-3.598, -9.054, 18.361], [-7.42, -6.778, 18.385], [-3.619, -4.418, 18.242], [-7.429, -2.183, 18.348], [-8.7, -4.46, 19.325], [-4.825, -2.126, 19.34], [-4.83, -11.368, 19.307], [-8.668, -9.104, 19.368], [-4.82, -6.752, 19.3]]}}, {"contact_face": "(100)", "contact_strains_percent": [4.2, 4.2], "area_angstrom2": 59.2, "formula": "Ag20Mg25Si68", "electron_barrier_eV": 0.34, "hole_barrier_eV": 0.78, "interface_energy_J_per_m2": 0.97, "rough_electron_barriers_at_the_semiconductors_upper_and_lower_faces_from_the_field_in_its_middle_eV": [0.15, 0.54], "depth_of_the_deepest_atom_whose_bonding_differs_from_the_bulks_angstrom": 4.1, "k_mesh": [4, 4, 1], "largest_force_eV_per_angstrom": 0.083, "relaxation_settled": true, "thickest_mixed_layer_angstrom": 1.5, "contact_atoms": 45, "contact_atoms_over_3.6_angstrom_from_the_semiconductors": 30, "structure_from_the_learned_potential": {"lattice_angstrom": [[7.693, 0.0, 0.0], [0.0, 7.693, 0.0], [-2.466, 0.938, 37.722]], "species": ["Mg", "Mg", "Mg", "Mg", "Mg", "Ag", "Ag", "Ag", "Ag", "Ag", "Mg", "Mg", "Mg", "Mg", "Si", "Si", "Si", "Si", "Si", "Si", "Si", "Si", "Si", "Si", "Si", "Si", "Si", "Si", "Si", "Si", "Si", "Si", "Si", "Si", "Si", "Si", "Si", "Si", "Si", "Si", "Si", "Si", "Si", "Si", "Si", "Si", "Si", "Si", "Si", "Si", "Si", "Si", "Si", "Si", "Si", "Si", "Si", "Si", "Si", "Si", "Si", "Si", "Si", "Si", "Si", "Si", "Si", "Si", "Si", "Si", "Si", "Si", "Si", "Si", "Si", "Si", "Mg", "Si", "Si", "Si", "Si", "Si", "Si", "Mg", "Mg", "Mg", "Mg", "Mg", "Ag", "Ag", "Ag", "Ag", "Ag", "Mg", "Mg", "Mg", "Mg", "Mg", "Ag", "Ag", "Ag", "Ag", "Ag", "Mg", "Mg", "Mg", "Mg", "Mg", "Ag", "Ag", "Ag", "Ag", "Ag"], "cartesian_positions_angstrom": [[2.72, 1.867, -16.973], [4.104, 6.541, -16.932], [0.969, 5.144, -16.857], [5.767, 3.553, -16.872], [7.295, 0.462, -16.767], [3.31, 4.164, -15.575], [0.6, 2.832, -15.432], [4.95, 1.15, -15.381], [1.955, 7.377, -15.319], [6.194, 5.956, -15.145], [5.942, 3.195, -13.85], [0.799, 5.095, -13.656], [2.876, 2.305, -13.601], [3.904, 5.712, -13.48], [5.761, 0.1, -13.183], [1.912, 7.61, -12.825], [7.594, 0.038, -11.627], [3.927, 0.01, -11.56], [4.547, 3.82, -11.509], [7.079, 3.864, -11.51], [7.585, 5.801, -10.236], [7.638, 1.95, -10.236], [3.934, 5.748, -10.212], [3.932, 1.94, -10.192], [1.91, 5.742, -8.956], [1.924, 1.96, -8.926], [5.797, 1.892, -8.772], [5.77, 5.805, -8.758], [1.929, 7.69, -7.565], [1.92, 3.858, -7.519], [5.773, 3.846, -7.461], [5.77, 7.698, -7.402], [3.835, 3.847, -6.127], [3.816, 0.001, -6.12], [0.012, 3.847, -6.122], [0.035, -0.0, -6.123], [3.846, 5.77, -4.76], [3.846, 1.923, -4.76], [0.0, 5.77, -4.76], [0.0, 1.923, -4.76], [5.77, 1.923, -3.4], [5.77, 5.77, -3.4], [1.923, 1.923, -3.4], [1.923, 5.77, -3.4], [5.77, 3.846, -2.04], [5.77, 7.693, -2.04], [1.923, 3.846, -2.04], [1.923, 7.693, -2.04], [0.0, 0.0, -0.68], [0.0, 3.846, -0.68], [3.846, 0.0, -0.68], [3.846, 3.846, -0.68], [0.0, 1.923, 0.68], [0.0, 5.77, 0.68], [3.846, 1.923, 0.68], [3.846, 5.77, 0.68], [1.923, 5.77, 2.04], [1.923, 1.923, 2.04], [5.77, 5.77, 2.04], [5.77, 1.923, 2.04], [1.923, 7.693, 3.4], [1.923, 3.846, 3.4], [5.77, 7.693, 3.4], [5.77, 3.846, 3.4], [3.846, 3.846, 4.76], [3.846, 0.0, 4.76], [0.0, 3.846, 4.76], [0.0, 0.0, 4.76], [3.833, 5.75, 6.177], [3.842, 1.96, 6.161], [7.703, 5.77, 6.049], [7.709, 1.907, 6.12], [5.807, 1.968, 7.53], [5.881, 5.726, 7.487], [1.899, 1.938, 7.56], [1.805, 5.739, 7.535], [3.916, 3.982, 8.436], [5.7, 7.668, 8.8], [1.836, 7.667, 8.898], [1.342, 3.829, 8.952], [6.513, 3.843, 8.953], [3.829, 6.983, 10.093], [7.512, 0.359, 10.205], [3.022, 4.473, 11.293], [6.435, 5.674, 11.211], [4.725, 1.644, 11.304], [0.183, 2.88, 11.362], [1.839, 7.578, 11.778], [4.254, 6.736, 12.764], [7.003, 0.477, 12.84], [5.476, 3.718, 13.028], [2.504, 2.339, 13.093], [0.89, 5.094, 13.1], [4.785, 1.348, 14.5], [0.109, 2.815, 14.545], [3.26, 4.596, 14.572], [6.313, 5.966, 14.558], [1.707, 7.543, 14.644], [5.533, 3.668, 16.125], [2.521, 2.198, 16.118], [7.032, 0.556, 16.122], [4.035, 6.821, 16.151], [0.91, 5.191, 16.154], [3.256, 4.495, 17.727], [0.185, 2.85, 17.67], [4.8, 1.398, 17.693], [1.674, 7.547, 17.695], [6.282, 5.972, 17.71], [5.588, 3.662, 19.259], [2.579, 2.118, 19.281], [7.018, 0.58, 19.299], [3.98, 6.86, 19.298], [0.88, 5.186, 19.209]]}, "structure_relaxed_in_r2scan": {"lattice_angstrom": [[7.693, 0.0, 0.0], [0.0, 7.693, 0.0], [-2.45, 0.925, 37.714]], "species": ["Mg", "Mg", "Mg", "Mg", "Mg", "Ag", "Ag", "Ag", "Ag", "Ag", "Mg", "Mg", "Mg", "Mg", "Si", "Si", "Si", "Si", "Si", "Si", "Si", "Si", "Si", "Si", "Si", "Si", "Si", "Si", "Si", "Si", "Si", "Si", "Si", "Si", "Si", "Si", "Si", "Si", "Si", "Si", "Si", "Si", "Si", "Si", "Si", "Si", "Si", "Si", "Si", "Si", "Si", "Si", "Si", "Si", "Si", "Si", "Si", "Si", "Si", "Si", "Si", "Si", "Si", "Si", "Si", "Si", "Si", "Si", "Si", "Si", "Si", "Si", "Si", "Si", "Si", "Si", "Mg", "Si", "Si", "Si", "Si", "Si", "Si", "Mg", "Mg", "Mg", "Mg", "Mg", "Ag", "Ag", "Ag", "Ag", "Ag", "Mg", "Mg", "Mg", "Mg", "Mg", "Ag", "Ag", "Ag", "Ag", "Ag", "Mg", "Mg", "Mg", "Mg", "Mg", "Ag", "Ag", "Ag", "Ag", "Ag"], "cartesian_positions_angstrom": [[2.736, 1.856, -16.965], [4.088, 6.531, -16.939], [0.92, 5.179, -16.857], [5.723, 3.575, -16.861], [7.315, 0.46, -16.764], [3.23, 4.186, -15.6], [0.601, 2.833, -15.455], [4.974, 1.125, -15.374], [1.956, 7.384, -15.34], [6.179, 5.962, -15.156], [5.952, 3.203, -13.872], [0.752, 5.151, -13.681], [2.89, 2.293, -13.627], [3.877, 5.713, -13.52], [5.777, 0.05, -13.172], [1.924, 7.617, -12.832], [7.601, 0.038, -11.627], [3.943, -0.012, -11.566], [4.554, 3.814, -11.527], [7.073, 3.869, -11.515], [7.587, 5.805, -10.239], [7.637, 1.95, -10.242], [3.94, 5.739, -10.213], [3.941, 1.929, -10.211], [1.912, 5.733, -8.958], [1.928, 1.959, -8.936], [5.799, 1.887, -8.777], [5.772, 5.794, -8.756], [1.929, 7.688, -7.58], [1.922, 3.852, -7.521], [5.777, 3.838, -7.457], [5.772, 7.693, -7.403], [3.838, 3.848, -6.128], [3.812, 0.001, -6.126], [0.013, 3.845, -6.122], [0.039, -0.001, -6.128], [3.846, 5.77, -4.76], [3.846, 1.923, -4.76], [0.0, 5.77, -4.76], [0.0, 1.923, -4.76], [5.77, 1.923, -3.4], [5.77, 5.77, -3.4], [1.923, 1.923, -3.4], [1.923, 5.77, -3.4], [5.77, 3.846, -2.04], [5.77, 7.693, -2.04], [1.923, 3.846, -2.04], [1.923, 7.693, -2.04], [0.0, 0.0, -0.68], [0.0, 3.846, -0.68], [3.846, 0.0, -0.68], [3.846, 3.846, -0.68], [0.0, 1.923, 0.68], [0.0, 5.77, 0.68], [3.846, 1.923, 0.68], [3.846, 5.77, 0.68], [1.923, 5.77, 2.04], [1.923, 1.923, 2.04], [5.77, 5.77, 2.04], [5.77, 1.923, 2.04], [1.923, 7.693, 3.4], [1.923, 3.846, 3.4], [5.77, 7.693, 3.4], [5.77, 3.846, 3.4], [3.846, 3.846, 4.76], [3.846, 0.0, 4.76], [0.0, 3.846, 4.76], [0.0, 0.0, 4.76], [3.85, 5.761, 6.161], [3.845, 1.958, 6.161], [7.724, 5.771, 6.044], [7.705, 1.904, 6.131], [5.8, 2.0, 7.548], [5.891, 5.76, 7.467], [1.909, 1.934, 7.557], [1.835, 5.75, 7.52], [4.014, 4.136, 8.748], [5.686, 7.691, 8.804], [1.841, 7.666, 8.907], [1.365, 3.838, 8.92], [6.634, 3.878, 8.918], [3.827, 6.895, 10.087], [7.51, 0.335, 10.203], [2.946, 4.438, 11.405], [6.434, 5.667, 11.244], [4.634, 1.612, 11.352], [0.174, 2.844, 11.398], [1.825, 7.524, 11.806], [4.235, 6.713, 12.78], [6.982, 0.487, 12.865], [5.47, 3.704, 13.05], [2.483, 2.258, 13.147], [0.87, 5.095, 13.147], [4.798, 1.319, 14.526], [0.076, 2.796, 14.549], [3.26, 4.602, 14.575], [6.289, 5.976, 14.564], [1.696, 7.516, 14.664], [5.52, 3.67, 16.144], [2.535, 2.196, 16.134], [7.03, 0.547, 16.119], [4.03, 6.819, 16.171], [0.883, 5.152, 16.16], [3.238, 4.497, 17.751], [0.177, 2.832, 17.678], [4.832, 1.382, 17.712], [1.659, 7.542, 17.695], [6.266, 5.984, 17.72], [5.588, 3.681, 19.272], [2.597, 2.093, 19.302], [7.04, 0.573, 19.304], [3.976, 6.869, 19.309], [0.852, 5.169, 19.194]]}}, {"contact_face": "(110)", "contact_strains_percent": [0.9, -4.9], "area_angstrom2": 88.8, "formula": "Ag36Mg39Si95", "electron_barrier_eV": 0.31, "hole_barrier_eV": 0.81, "interface_energy_J_per_m2": 1.01, "rough_electron_barriers_at_the_semiconductors_upper_and_lower_faces_from_the_field_in_its_middle_eV": [0.05, 0.57], "k_mesh": [6, 2, 1], "largest_force_eV_per_angstrom": 0.054, "relaxation_settled": true, "thickest_mixed_layer_angstrom": 0.7, "contact_atoms": 75, "contact_atoms_over_3.6_angstrom_from_the_semiconductors": 49, "structure_from_the_learned_potential": {"lattice_angstrom": [[3.846, 3.846, 0.0], [-11.539, 11.539, 0.0], [-4.951, 5.29, 36.505]], "species": ["Mg", "Mg", "Mg", "Mg", "Mg", "Mg", "Ag", "Ag", "Ag", "Ag", "Ag", "Ag", "Ag", "Ag", "Ag", "Ag", "Ag", "Mg", "Mg", "Ag", "Mg", "Mg", "Mg", "Mg", "Si", "Si", "Si", "Si", "Si", "Mg", "Si", "Si", "Si", "Si", "Si", "Si", "Si", "Si", "Si", "Si", "Si", "Si", "Si", "Si", "Si", "Si", "Si", "Si", "Si", "Si", "Si", "Si", "Si", "Si", "Si", "Si", "Si", "Si", "Si", "Si", "Si", "Si", "Si", "Si", "Si", "Si", "Si", "Si", "Si", "Si", "Si", "Si", "Si", "Si", "Si", "Si", "Si", "Si", "Si", "Si", "Si", "Si", "Si", "Si", "Si", "Si", "Si", "Si", "Si", "Si", "Si", "Si", "Si", "Si", "Si", "Si", "Si", "Si", "Si", "Si", "Si", "Si", "Si", "Si", "Si", "Si", "Si", "Si", "Si", "Si", "Si", "Si", "Si", "Si", "Mg", "Mg", "Si", "Si", "Si", "Si", "Si", "Si", "Ag", "Mg", "Mg", "Ag", "Mg", "Ag", "Ag", "Ag", "Mg", "Mg", "Mg", "Ag", "Ag", "Ag", "Ag", "Ag", "Mg", "Mg", "Mg", "Mg", "Mg", "Ag", "Mg", "Ag", "Mg", "Ag", "Mg", "Ag", "Mg", "Ag", "Mg", "Ag", "Mg", "Ag", "Mg", "Ag", "Mg", "Ag", "Mg", "Ag", "Mg", "Ag", "Mg", "Ag", "Mg", "Ag", "Mg", "Ag"], "cartesian_positions_angstrom": [[-0.214, 2.51, -14.91], [-9.017, 9.053, -14.759], [-3.174, 3.297, -14.728], [-2.517, 7.715, -14.667], [-8.614, 13.45, -14.716], [-5.825, 8.422, -14.601], [-4.55, 5.88, -14.509], [-7.085, 10.975, -14.568], [-10.552, 11.507, -14.515], [-1.102, 5.077, -14.247], [-3.874, 10.33, -14.413], [1.732, 4.476, -14.146], [-6.718, 13.108, -12.525], [0.968, 2.216, -12.561], [-0.874, 7.321, -12.447], [-4.076, 8.026, -12.38], [-7.59, 8.822, -12.347], [-8.838, 11.426, -12.309], [-2.892, 5.469, -12.21], [-1.887, 2.825, -12.174], [-6.057, 6.172, -12.038], [-5.472, 10.529, -12.02], [3.277, 3.718, -11.844], [0.043, 4.742, -11.033], [0.131, 2.001, -10.237], [-7.583, 12.75, -10.144], [-7.695, 10.156, -10.113], [-3.984, 6.636, -10.032], [-3.923, 9.067, -10.015], [0.062, 7.536, -9.852], [-1.918, 5.82, -9.064], [1.968, 5.73, -9.04], [-9.518, 13.39, -8.873], [-5.74, 13.43, -8.812], [-1.996, 9.663, -8.799], [-5.816, 9.663, -8.77], [-1.927, 3.853, -7.598], [1.968, 3.843, -7.568], [-1.872, 7.664, -7.498], [-9.667, 11.518, -7.458], [-5.852, 7.722, -7.426], [-5.708, 11.558, -7.412], [-7.698, 7.694, -6.037], [-7.702, 11.534, -6.131], [-3.804, 3.843, -6.133], [-3.847, 7.693, -6.147], [-11.568, 11.545, -6.107], [0.02, 3.851, -6.193], [-7.693, 9.616, -4.76], [-7.693, 13.462, -4.76], [-3.846, 5.77, -4.76], [-3.846, 9.616, -4.76], [0.0, 1.923, -4.76], [0.0, 5.77, -4.76], [-5.77, 5.77, -3.4], [-5.77, 9.616, -3.4], [-1.923, 1.923, -3.4], [-1.923, 5.77, -3.4], [-9.616, 9.616, -3.4], [-9.616, 13.462, -3.4], [-5.77, 7.693, -2.04], [-5.77, 11.539, -2.04], [-1.923, 3.846, -2.04], [-1.923, 7.693, -2.04], [-9.616, 11.539, -2.04], [1.923, 3.846, -2.04], [-3.846, 3.846, -0.68], [-3.846, 7.693, -0.68], [-11.539, 11.539, -0.68], [0.0, 3.846, -0.68], [-7.693, 7.693, -0.68], [-7.693, 11.539, -0.68], [-3.846, 5.77, 0.68], [-3.846, 9.616, 0.68], [0.0, 1.923, 0.68], [0.0, 5.77, 0.68], [-7.693, 9.616, 0.68], [-7.693, 13.462, 0.68], [-1.923, 1.923, 2.04], [-1.923, 5.77, 2.04], [-9.616, 9.616, 2.04], [-9.616, 13.462, 2.04], [-5.77, 5.77, 2.04], [-5.77, 9.616, 2.04], [-1.923, 3.846, 3.4], [-1.923, 7.693, 3.4], [-9.616, 11.539, 3.4], [1.923, 3.846, 3.4], [-5.77, 7.693, 3.4], [-5.77, 11.539, 3.4], [-11.539, 11.539, 4.76], [0.0, 3.846, 4.76], [-7.693, 7.693, 4.76], [-7.693, 11.539, 4.76], [-3.846, 3.846, 4.76], [-3.846, 7.693, 4.76], [0.007, 1.921, 6.135], [-0.052, 5.765, 6.106], [-7.73, 9.62, 6.121], [-7.662, 13.463, 6.131], [-3.812, 5.768, 6.091], [-3.832, 9.618, 6.141], [1.867, 5.76, 7.4], [-5.808, 9.646, 7.432], [-5.681, 5.79, 7.469], [-9.567, 13.486, 7.504], [-1.958, 5.742, 7.535], [-5.775, 13.471, 7.577], [-5.722, 7.763, 8.838], [1.879, 3.939, 8.87], [-1.852, 7.72, 8.903], [-2.0, 3.729, 8.86], [-5.798, 11.458, 8.927], [-9.574, 11.606, 9.008], [-7.707, 13.707, 9.678], [-3.797, 5.952, 9.844], [-3.767, 10.993, 10.095], [-3.779, 8.588, 10.122], [-0.044, 3.385, 10.123], [-0.064, 0.904, 10.268], [-0.008, 7.233, 10.365], [-7.661, 11.239, 10.475], [-0.516, 5.037, 12.06], [-8.357, 8.673, 12.202], [-5.214, 7.635, 12.268], [-9.552, 11.172, 12.632], [-2.036, 7.445, 12.292], [-3.605, 5.16, 12.433], [2.996, 4.128, 12.635], [-3.524, 9.843, 12.49], [-7.585, 13.039, 12.568], [-2.145, 2.787, 12.51], [0.874, 2.415, 12.525], [-6.387, 10.456, 12.664], [-6.746, 8.191, 14.567], [-3.538, 7.517, 14.647], [-0.22, 7.005, 14.638], [-5.912, 12.702, 14.715], [-5.464, 5.616, 14.724], [1.08, 4.474, 14.785], [-2.063, 5.016, 14.753], [-10.988, 11.446, 15.02], [-7.906, 10.847, 14.982], [-9.162, 13.474, 14.797], [-4.8, 10.094, 14.935], [-0.729, 2.418, 14.927], [-7.535, 13.078, 17.162], [-9.421, 11.124, 17.365], [-8.212, 8.545, 17.063], [-6.287, 10.485, 17.338], [0.838, 2.152, 17.22], [2.693, 4.125, 17.239], [-1.85, 7.219, 17.027], [-3.803, 5.318, 17.113], [-2.505, 2.79, 17.122], [-0.535, 4.667, 17.171], [-5.107, 7.845, 17.0], [-3.174, 9.768, 17.229], [-7.792, 10.817, 19.697], [-5.898, 12.767, 19.444], [-4.663, 10.138, 19.684], [-6.632, 8.233, 19.316], [-11.109, 11.455, 19.631], [-9.14, 13.334, 19.55], [-2.216, 4.985, 19.525], [-0.296, 6.893, 19.468], [1.101, 4.38, 19.585], [-0.836, 2.484, 19.464], [-5.434, 5.571, 19.542], [-3.508, 7.496, 19.3]]}, "structure_relaxed_in_r2scan": {"lattice_angstrom": [[3.846, 3.846, 0.0], [-11.539, 11.539, 0.0], [-4.942, 5.302, 36.53]], "species": ["Mg", "Mg", "Mg", "Mg", "Mg", "Mg", "Ag", "Ag", "Ag", "Ag", "Ag", "Ag", "Ag", "Ag", "Ag", "Ag", "Ag", "Mg", "Mg", "Ag", "Mg", "Mg", "Mg", "Mg", "Si", "Si", "Si", "Si", "Si", "Mg", "Si", "Si", "Si", "Si", "Si", "Si", "Si", "Si", "Si", "Si", "Si", "Si", "Si", "Si", "Si", "Si", "Si", "Si", "Si", "Si", "Si", "Si", "Si", "Si", "Si", "Si", "Si", "Si", "Si", "Si", "Si", "Si", "Si", "Si", "Si", "Si", "Si", "Si", "Si", "Si", "Si", "Si", "Si", "Si", "Si", "Si", "Si", "Si", "Si", "Si", "Si", "Si", "Si", "Si", "Si", "Si", "Si", "Si", "Si", "Si", "Si", "Si", "Si", "Si", "Si", "Si", "Si", "Si", "Si", "Si", "Si", "Si", "Si", "Si", "Si", "Si", "Si", "Si", "Si", "Si", "Si", "Si", "Si", "Si", "Mg", "Mg", "Si", "Si", "Si", "Si", "Si", "Si", "Ag", "Mg", "Mg", "Ag", "Mg", "Ag", "Ag", "Ag", "Mg", "Mg", "Mg", "Ag", "Ag", "Ag", "Ag", "Ag", "Mg", "Mg", "Mg", "Mg", "Mg", "Ag", "Mg", "Ag", "Mg", "Ag", "Mg", "Ag", "Mg", "Ag", "Mg", "Ag", "Mg", "Ag", "Mg", "Ag", "Mg", "Ag", "Mg", "Ag", "Mg", "Ag", "Mg", "Ag", "Mg", "Ag", "Mg", "Ag"], "cartesian_positions_angstrom": [[-0.193, 2.503, -14.9], [-9.022, 9.036, -14.746], [-3.158, 3.29, -14.749], [-2.535, 7.711, -14.653], [-8.603, 13.46, -14.712], [-5.821, 8.409, -14.598], [-4.556, 5.863, -14.546], [-7.096, 10.971, -14.594], [-10.508, 11.485, -14.531], [-1.095, 5.082, -14.267], [-3.885, 10.331, -14.46], [1.747, 4.477, -14.162], [-6.717, 13.096, -12.515], [0.996, 2.223, -12.538], [-0.858, 7.315, -12.459], [-4.102, 8.008, -12.345], [-7.551, 8.808, -12.342], [-8.822, 11.396, -12.318], [-2.875, 5.474, -12.209], [-1.869, 2.839, -12.226], [-6.062, 6.138, -12.067], [-5.462, 10.533, -12.06], [3.299, 3.732, -11.872], [0.033, 4.733, -10.987], [0.112, 1.979, -10.217], [-7.603, 12.736, -10.119], [-7.698, 10.168, -10.096], [-3.982, 6.634, -10.017], [-3.916, 9.07, -9.996], [0.079, 7.517, -9.876], [-1.91, 5.824, -9.05], [1.95, 5.707, -9.03], [-9.53, 13.398, -8.861], [-5.752, 13.428, -8.808], [-1.987, 9.662, -8.784], [-5.817, 9.663, -8.764], [-1.932, 3.839, -7.595], [1.965, 3.844, -7.548], [-1.886, 7.663, -7.482], [-9.669, 11.52, -7.458], [-5.856, 7.724, -7.422], [-5.712, 11.558, -7.408], [-7.702, 7.694, -6.033], [-7.706, 11.534, -6.133], [-3.808, 3.841, -6.13], [-3.853, 7.7, -6.144], [-11.568, 11.544, -6.1], [0.011, 3.851, -6.189], [-7.693, 9.616, -4.76], [-7.693, 13.462, -4.76], [-3.846, 5.77, -4.76], [-3.846, 9.616, -4.76], [0.0, 1.923, -4.76], [0.0, 5.77, -4.76], [-5.77, 5.77, -3.4], [-5.77, 9.616, -3.4], [-1.923, 1.923, -3.4], [-1.923, 5.77, -3.4], [-9.616, 9.616, -3.4], [-9.616, 13.462, -3.4], [-5.77, 7.693, -2.04], [-5.77, 11.539, -2.04], [-1.923, 3.846, -2.04], [-1.923, 7.693, -2.04], [-9.616, 11.539, -2.04], [1.923, 3.846, -2.04], [-3.846, 3.846, -0.68], [-3.846, 7.693, -0.68], [-11.539, 11.539, -0.68], [0.0, 3.846, -0.68], [-7.693, 7.693, -0.68], [-7.693, 11.539, -0.68], [-3.846, 5.77, 0.68], [-3.846, 9.616, 0.68], [0.0, 1.923, 0.68], [0.0, 5.77, 0.68], [-7.693, 9.616, 0.68], [-7.693, 13.462, 0.68], [-1.923, 1.923, 2.04], [-1.923, 5.77, 2.04], [-9.616, 9.616, 2.04], [-9.616, 13.462, 2.04], [-5.77, 5.77, 2.04], [-5.77, 9.616, 2.04], [-1.923, 3.846, 3.4], [-1.923, 7.693, 3.4], [-9.616, 11.539, 3.4], [1.923, 3.846, 3.4], [-5.77, 7.693, 3.4], [-5.77, 11.539, 3.4], [-11.539, 11.539, 4.76], [0.0, 3.846, 4.76], [-7.693, 7.693, 4.76], [-7.693, 11.539, 4.76], [-3.846, 3.846, 4.76], [-3.846, 7.693, 4.76], [0.008, 1.925, 6.127], [-0.052, 5.769, 6.104], [-7.733, 9.621, 6.114], [-7.668, 13.462, 6.124], [-3.818, 5.767, 6.096], [-3.836, 9.623, 6.136], [1.874, 5.782, 7.391], [-5.809, 9.661, 7.418], [-5.697, 5.798, 7.468], [-9.574, 13.484, 7.492], [-1.957, 5.754, 7.536], [-5.783, 13.477, 7.56], [-5.734, 7.78, 8.82], [1.89, 3.946, 8.834], [-1.858, 7.734, 8.909], [-2.016, 3.741, 8.875], [-5.829, 11.476, 8.912], [-9.576, 11.612, 8.992], [-7.692, 13.731, 9.795], [-3.79, 5.943, 9.911], [-3.793, 11.005, 10.057], [-3.802, 8.594, 10.123], [-0.03, 3.379, 10.087], [-0.068, 0.938, 10.218], [-0.028, 7.204, 10.366], [-7.678, 11.226, 10.466], [-0.522, 4.988, 12.045], [-8.356, 8.684, 12.193], [-5.143, 7.663, 12.364], [-9.561, 11.162, 12.645], [-2.02, 7.394, 12.371], [-3.633, 5.146, 12.47], [2.991, 4.11, 12.575], [-3.464, 9.874, 12.446], [-7.58, 13.002, 12.621], [-2.188, 2.762, 12.557], [0.863, 2.408, 12.522], [-6.346, 10.434, 12.692], [-6.748, 8.206, 14.602], [-3.498, 7.493, 14.747], [-0.208, 7.008, 14.695], [-5.879, 12.686, 14.732], [-5.451, 5.614, 14.731], [1.084, 4.475, 14.788], [-2.042, 5.007, 14.745], [-11.019, 11.419, 15.015], [-7.897, 10.851, 14.991], [-9.192, 13.453, 14.808], [-4.76, 10.066, 14.928], [-0.716, 2.398, 14.934], [-7.549, 13.058, 17.184], [-9.439, 11.103, 17.346], [-8.213, 8.535, 17.093], [-6.274, 10.461, 17.334], [0.828, 2.145, 17.242], [2.68, 4.112, 17.232], [-1.815, 7.223, 17.066], [-3.777, 5.334, 17.136], [-2.477, 2.8, 17.136], [-0.516, 4.694, 17.167], [-5.101, 7.841, 17.035], [-3.155, 9.764, 17.231], [-7.797, 10.814, 19.678], [-5.892, 12.743, 19.473], [-4.646, 10.123, 19.698], [-6.623, 8.231, 19.334], [-11.11, 11.443, 19.618], [-9.144, 13.318, 19.568], [-2.193, 4.99, 19.525], [-0.274, 6.903, 19.494], [1.087, 4.379, 19.577], [-0.84, 2.477, 19.503], [-5.412, 5.591, 19.556], [-3.478, 7.505, 19.315]]}}], "notes_on_the_results": {"notes": ["at electron barriers under 0.11 eV the Fermi level is inside r²SCAN's own conduction band, whose electrons may hold the barrier up", "the search could add or remove atoms at the chemical potentials given, as if from a reservoir, and the interface energy includes what that gained; had the two crystals been their only source, with pure elements left over, the same cells would give 1.02 J/m², or less if those elements reacted in turn"]}, "run_times": ["structure search with the learned potential PET-MAD, 4 runs (113 to 178 atoms): 523 to 1,230 s each on 16 vCPUs (AMD EPYC).", "r²SCAN relaxation in our DFT code, 4 runs (113 to 178 atoms): 84 to 382 s each on 16 vCPUs (AMD EPYC, Intel Xeon).", "r²SCAN single point in our DFT code (178 atoms): 343 s on 16 vCPUs (AMD EPYC).", "r²SCAN single point in our DFT code, 3 runs (113 to 170 atoms): 90 to 176 s each on 16 vCPUs (AMD EPYC, Intel Xeon)."]}